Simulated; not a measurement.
{"formula": "EuFe2B6", "space_group": "Immm", "property": "plasma frequency and Fermi velocity", "method": {"name": "r²SCAN", "program": "The DFT code and BoltzTraP2 26.3.1", "known_error": "In our tests on 28 metals, its plasma frequencies missed the measured ones by 13% in the median and were mostly too high, most of all in the magnets Fe and FeSn, at 1.7 and 2.6 times the measured."}, "notes": ["BoltzTraP2 interpolated the bands from 550 irreducible k-points. The sums over the Fermi surface are at 300 K, without spin–orbit coupling. The plasma frequency is Drude's, unscreened. All electrons are taken to have one mean free path λ, which isn't calculated. Correlations that make electrons heavier are left out.", "These are the figures of the magnetic order that is given, and can change much with that order.", "The remaining notes are on the crystal's structure and ground state.", "r²SCAN puts Eu's filled 4f levels too high, which narrows the gap of a compound of divalent Eu or closes it, and its volume can be 5% too small. It also binds trivalent Eu too weakly, by about 0.6 eV for each Eu atom beyond its usual error, in our test against measurement. r²SCAN puts the magnetic metals Cr, Fe and Co too low in energy beside many of their compounds, so one that has been made can seem unstable, most of all where that element is among its competing phases.", "A non-collinear magnetic order, of which none was calculated, may be lower.", "r²SCAN can give a metal moments that are too large, or that the real one lacks, and can choose the wrong order."], "structure": {"cell": {"a": 3.084, "b": 6.388, "c": 8.286}, "sites": [["Eu", "2a", 0, 0, 0], ["Fe", "4j", 0.5, 0, 0.3447], ["B", "4h", 0, 0.1398, 0.5], ["B", "8l", 0, 0.2357, 0.3042]], "relaxed_in": "r²SCAN", "starting_structure": "a calculated one, made by putting other elements into a structure from the Materials Project or the Crystallography Open Database and relaxing it with the learned potential PET-OMat"}, "values": {"plasma_frequency_eV": 1.94, "rms_fermi_velocity_1e5_m_per_s": 2.38, "resistivity_times_mean_free_path_1e-16_ohm_m2": 34.1, "lowest_plasma_frequency_eV": 1.75, "highest_plasma_frequency_eV": 2.07, "resistivity_times_mean_free_path_along_best_axis_1e-16_ohm_m2": 32.3, "resistivity_times_mean_free_path_along_worst_axis_1e-16_ohm_m2": 36.9}, "ground_state": {"method": "r²SCAN", "program": "dft", "energy_above_hull_meV_per_atom": 56, "magnetic_order": "antiferromagnetic"}, "notes_on_the_results": {"notes": ["The plasma frequency is 2.07 eV along b, 1.99 along a and 1.75 along c, with a root mean square of 1.94. On their own k-mesh, these sums have 0.23 states per eV and atom at the Fermi level.", "The resistivity times λ is 32.3 × 10⁻¹⁶ Ω m² along b, 33.4 along a and 36.9 along c, with a harmonic mean of 34.1."]}, "run_times": {"this_property": ["r²SCAN single point with band energies, 5 runs (18 atoms, 540 k-points, spin-polarised): from 14 s (bands at 224 k-points) to 37 s (bands at 320 k-points) on 16 vCPUs, summing to 2.1 min.", "BoltzTraP2, band interpolation and Boltzmann transport, 3 runs (18 atoms): from 8 s (18 bands, 90 irreducible k-points) to 11 s (20 bands, 550 irreducible k-points) on 4 vCPUs (AMD EPYC), summing to 28 s.", "Together these used 35 vCPU-minutes."]}}